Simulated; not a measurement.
{"formula": "Mg2InBi2", "space_group": "P2_1/m", "property": "relaxed structure and formation energy", "method": {"name": "r²SCAN+rVV10", "program": "our DFT code"}, "notes": ["The values with spin–orbit coupling rest on a further run, with no atom moved. All the others leave it out. In our tests on six compounds, our DFT code and VASP differed by 0.01 eV per atom on average in the coupling's effect on the formation energy.", "The hull is built from a list of measured and predicted phases of these elements, in the same method. Most of those were relaxed by a learned potential and then loosely by DFT, which in a few left the potential's cell as it was.", "Without spin–orbit coupling, which lowers free atoms of Tl, Pb, Bi and Po, the cohesive energy is too high.", "The states at the Fermi level are averaged over about 0.1 eV.", "A label such as Mg1 counts that element's sites, in the structure's order.", "The formation energy is relative to hcp Mg, fcc In and rhombohedral Bi.", "Our list of phases has no other structure of this formula, so none was compared."], "structure": {"cell": {"a": 8.018, "b": 4.484, "c": 8.349, "beta": 112.85}, "sites": [["Mg", "2e", 0.0399, 0.25, 0.2462], ["Mg", "2e", 0.6174, 0.25, 0.1254], ["In", "2e", 0.5199, 0.25, 0.6765], ["Bi", "2e", 0.2166, 0.25, 0.9926], ["Bi", "2e", 0.7931, 0.25, 0.5042]], "relaxed_in": "r²SCAN+rVV10", "before_relaxation": {"source": "a calculated one from the Alexandria database", "space_group": "P2_1/m", "cell": {"a": 8.045, "b": 4.501, "c": 8.66, "beta": 113.3}, "sites": [["Mg", "2e", 0.0474, 0.25, 0.2438], ["Mg", "2e", 0.6174, 0.25, 0.1297], ["In", "2e", 0.5286, 0.25, 0.6756], ["Bi", "2e", 0.2138, 0.25, 0.9889], ["Bi", "2e", 0.8078, 0.25, 0.5021]]}}, "values": {"formation_energy_eV_per_atom": -0.163, "energy_above_hull_meV_per_atom": 55, "cohesive_energy_eV_per_atom": 2.44, "band_gap_eV": 0.0, "states_at_fermi_level_per_eV_per_atom": 0.27, "unenhanced_sommerfeld_coefficient_mJ_per_K2_per_mol_of_atoms": 0.65, "density_g_per_cm3": 6.98, "volume_Å3_per_atom": 27.66, "magnetic_order": "none", "formation_energy_with_spin_orbit_eV_per_atom": -0.151, "band_gap_with_spin_orbit_eV": 0.0, "states_at_fermi_level_with_spin_orbit_per_eV_per_atom": 0.38, "dimensions_of_bonding": 3, "is_polar": false, "nearest_neighbours_Å": {"Mg–Bi": 2.92, "In–Bi": 3.05}, "neighbours": {"Mg1": "6 Bi at 2.97 to 3.44 Å and 1 Mg at 3.14 Å", "Mg2": "4 Bi (1 at 2.92 and 3 at 2.96 Å), 3 Mg (1 at 3.14 and 2 at 3.15 Å) and 3 In (2 at 3.22 and 1 at 3.52 Å)", "In": "5 Bi (1 at 3.05, 2 at 3.27 and 2 at 3.55 Å), 3 Mg (2 at 3.22 and 1 at 3.52 Å) and 2 In at 3.62 Å", "Bi1": "6 Mg (3 at 2.96, 1 at 2.97 and 2 at 3.17 Å) and 2 In at 3.55 Å", "Bi2": "4 Mg (1 at 2.92, 2 at 3.00 and 1 at 3.44 Å) and 3 In (1 at 3.05 and 2 at 3.27 Å)"}, "lowest_mixture_of_other_formulas": [{"formula": "Mg3Bi2", "space_group": "P-3m1", "share_of_atoms": 0.667, "formation_energy_eV_per_atom": -0.31, "structure_is_from": "the Materials Project"}, {"formula": "InBi", "space_group": "F-43m", "share_of_atoms": 0.267, "formation_energy_eV_per_atom": -0.04, "structure_is_from": "the Materials Project"}, {"formula": "In", "share_of_atoms": 0.067}], "energy_above_that_mixture_meV_per_atom": 55}, "notes_on_the_results": {"notes": ["DFT reaches this structure both by itself and after a learned potential has taken the relaxation's first steps. No distortion of lower symmetry was looked for, except any that an order of spins or orbitals brings, so the crystal may be unstable against one.", "The InBi in the mixture lies 13 meV per atom below a measured form, which is in space group P4/nmm (COD 9008957).", "No moments survive from a start with parallel spins.", "Its electrons could fill whole bands, but these overlap the next by at least 1.88 eV."], "on_the_method": {"known_error": "On compounds with a large volume per atom in our tests, it missed measured formation enthalpies by 0.06 eV per atom and volumes by 1.7% on average. Its competing phases and elements may have used any of our builds. Put on one zero, their energies agreed within 0.13 meV per atom in nine of ten, but about one magnetic run in fifty ended in another state."}}, "run_times": {"relaxation_and_ground_state": ["The learned potential PET-MAD, first guess at the structure, which DFT may not use (10 atoms): 16 s on 4 vCPUs (AMD EPYC).", "Our DFT code, r²SCAN+rVV10 single point, 3 runs (10 atoms): from 12 s (120 k-points, light settings) to 21 s (32 k-points, spin-polarised) on 4 vCPUs (AMD EPYC), summing to 47 s.", "Our DFT code, r²SCAN+rVV10 single point, 2 runs (10 atoms): 8 s (120 k-points, spin-polarised, light settings) and 9 s (336 k-points) on 16 vCPUs (AMD EPYC).", "Our DFT code, r²SCAN+rVV10 relaxation, 4 runs (10 atoms): from 8 s (54 k-points, 5 steps) to 22 s (336 k-points, 6 steps) on 16 vCPUs (AMD EPYC), summing to 62 s.", "Our DFT code, r²SCAN+rVV10 single point with band energies (10 atoms, 168 k-points, bands at 222 k-points): 14 s on 16 vCPUs (AMD EPYC).", "Our DFT code, r²SCAN+rVV10 single point with density of states (10 atoms, 80 k-points, 640-point k-mesh for the density of states): 10 s on 16 vCPUs (AMD EPYC).", "Our DFT code, r²SCAN+rVV10+SOC single point with density of states (10 atoms, 80 k-points, 640-point k-mesh for the density of states): 38 s on 16 vCPUs (AMD EPYC).", "Together these used 42 vCPU-minutes."]}}